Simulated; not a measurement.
{"subject": "Diffusion of one V adatom on bare Si(100), with buckled dimers (p(2×2))", "series": ["Adatoms on bare Si(100), with buckled dimers (p(2×2)), in which the adatom changes", "V adatoms on bare faces of compounds and semiconductors, in which the substrate changes"], "substrate": "The cell has H₁₆Si₅₆ and one adatom, in 10.87 × 10.87 Å at 90°, and is 24.7 Å high. The slab was cut from the bulk crystal, with 7 atomic layers and an H-capped back. The lowest 2 layers and their H are held. Its lattice constants are r²SCAN+rVV10's. The p(2×2) buckling stands in for the real face's closely related c(4×2). The clean slab was relaxed in each semilocal method, also from one random shake, which found nothing lower by over 0.02 eV.", "method": {"r²SCAN+rVV10": "Plane-wave PAW in the DFT code, with a cutoff of 510 eV (the middle of a smooth one), 2 × 2 k-points shifted off Γ, Gaussian smearing of 0.01 eV extrapolated to zero, and a dipole correction. Spin is collinear, with a free moment. Each site and saddle is converged to 0.03 eV/Å on DFT's own forces, and each saddle's DFT curvature along its path is negative or nearly zero, unless a doubt says otherwise. Forces had an SCF tolerance of 1e-6 eV an atom, which is looser than the default. Each energy had the default, and the program's search for lower electronic states.", "rev-vdW-DF2": "Converged in the same way in the same cell, with a cutoff of 510 eV. Its points began at r²SCAN+rVV10's, and it had no search of its own for other sites or paths.", "PBEsol": "Converged in the same way in the same cell, with a cutoff of 510 eV. Its points began at r²SCAN+rVV10's, and it had no search of its own for other sites or paths.", "HSE06+D3(BJ)": "Single points on r²SCAN+rVV10's structures, at 510 eV, with the search for lower electronic states. D3 has its published weights, under which its coefficients can jump along a path, so the barriers are HSE06's without it. Only each route's highest saddle was repeated.", "search": "The learned potential PET-OMat-S v1.0.0, corrected to this case's 279 r²SCAN+rVV10 points, proposed the structures. From 17 unlike places it found 18 sites and traced 74 paths between sites. Exchange with the surface's atoms isn't covered. Every energy here is DFT's, but which sites a saddle joins, and the stability of each point in other directions, rest on that corrected potential. Further rounds let routes stop at minima beneath the surface that lie above the lowest site, but DFT converged no lower route, so the sites and routes are the earlier rounds'.", "left_out": "The energies have no zero-point or thermal part, and no spin–orbit coupling. The cell is neutral, and the surface has no defects but those named."}, "known_errors": ["Against 87 measured barriers on flat faces, mostly of metals, r²SCAN+rVV10's median error is 26% (0.08 eV), more often too high than too low, which misses our mark of 20%. Between cases that share an adatom or a substrate and differ by over 0.1 eV, it has the right order in 169 of 186 pairs, with a mean error of 47% of the mean difference. The measurements have errors too, and those of different laboratories sometimes differ severalfold. Only 9 of them aren't on metals (Ge(001), Si(001), TiO2(110), graphene), and there the median error is 31% (0.09 eV), or 26% in PBEsol.", "Against 26 measured adsorption energies of metal atoms, nearly all on metals, r²SCAN+rVV10's median error is 26% (0.53 eV; always guessing the measured median gives 15%), and it binds too strongly in 21. That misses our mark of 10%.", "A harder search from other starts, begun on another potential, was made for 19 random cases of this sort (4 slower ones, on the less symmetric faces above all, had not ended, and may do worse). It changed 1 of 18 barriers by over 0.03 eV (+0.12 eV), and 3 more had a value in only one of the searches. Rearranged structures are only met by chance, and it met one over 0.1 eV below the usual search's lowest in 4 of those cases. In one its lowest site was 0.1 eV (3%) lower.", "Thicker or wider slabs of this sort weren't tried with an adatom."], "meanings": "An adsorption energy is from the clean slab and the free atom, and is negative where the atom binds. A barrier for hopping is the highest saddle on the lowest route that was found from the adatom's lowest site to a copy of it, less that site's energy. A structure counts as rearranged, and not as a site, if an atom of the slab has left its place, or if the adatom lies over 2 Å below where it would touch the slab from above (by covalent radii).", "doubts": ["Some of these results are doubtful; see the notes after them."], "energies_eV": {"barrier for hopping, in the easiest direction": {"r²SCAN+rVV10": 1.023, "rev-vdW-DF2": 1.404, "PBEsol": 1.753, "HSE06": 0.528}, "adsorption energy": {"r²SCAN+rVV10": -4.315, "rev-vdW-DF2": -4.758, "PBEsol": -5.376, "HSE06+D3(BJ)": -3.461}, "adsorption energy in the rearranged structure": {"r²SCAN+rVV10": -4.863}}, "agreement_between_methods": ["The barrier for hopping spans 1.225 eV among these 4 methods, or 104% of their mean size.", "The adsorption energy spans 1.915 eV among these 4 methods, or 43% of their mean size.", "They agree on the sign of each energy that more than one of them gives."], "rates_per_second": {"about": "At 25, 100, 250 and 400 °C, for crossing one copy of that saddle from the site that its barrier counts from, by transition-state theory with no tunnelling or recrossing. Every method takes r²SCAN+rVV10's prefactors, which treat the adatom alone, on a held slab, as a quantum harmonic oscillator. The prefactors haven't been checked against measurements, and an error of 0.1 eV in a barrier changes a rate 49-fold at 25 °C and 5.6-fold at 400 °C.", "hopping, in the easiest direction": {"prefactor": "1.7e13, 1.7e13, 1.6e13, 1.6e13 (from vibrations of 5.5, 7.9 and 9.3 THz at the site, and 4.5 and 5.9 THz across the saddle)", "r²SCAN+rVV10": "8.9e-5, 2.5e-1, 2.2e3, 3.4e5", "rev-vdW-DF2": "3.2e-11, 1.8e-6, 4.8e-1, 4.8e2", "PBEsol": "4.1e-17, 3.5e-11, 2.1e-4, 1.2e0", "HSE06": "2.1e4, 1.2e6, 1.3e8, 1.8e9", "fastest_over_slowest": "5.1e20, 3.5e16, 6.3e11, 1.5e9"}}, "routes_in_r²SCAN+rVV10": {"barrier for hopping, in the easiest direction": "Routes of this height span the whole plane. On the corrected potential one of them has 13 moves, of 0.1, 2.6, 0.1, 0.8, 0.2, 0.3, 0.6, 0.3, 0.3, 0.8, 0.1, 2.6 and 0.1 Å, and advances by (-5.4, 5.4) Å. A move of under 0.3 Å is the surface's own rearrangement, such as a dimer's flip."}, "sites_and_saddles_in_r²SCAN+rVV10": {"lowest site": {"nearest_neighbours_A": "2 Si at 2.35, 2 Si at 2.36, 2 Si at 2.53", "height_over_the_clean_slab's_outermost_atom_A": 0.19, "most_displaced_atom_of_the_slab": "Si, by 0.63 Å", "adatom's_Bader_charge_e": 0.91, "adatom's_Hirshfeld_moment_muB": 1.56, "cell's_moment_muB": 1.0, "highest_filled_and_lowest_empty_level_at_the_sampled_k_points_from_the_vacuum_eV": {"r²SCAN+rVV10": [-5.3, -4.76], "HSE06+D3(BJ)": [-5.43, -4.56]}, "atoms_around_the_adatom_A": "V 0.00 0.00 0.00; Si -2.27 -0.46 -0.37; Si 2.27 0.46 -0.37; Si -0.45 -2.29 -0.40; Si 0.45 2.29 -0.40; Si 1.25 -1.25 -1.82; Si -1.24 1.25 -1.82; Si 0.00 0.00 -3.31"}, "saddle of the hop": {"energy_over_the_lowest_site_eV": 1.023, "nearest_neighbours_A": "1 Si at 2.44, 1 Si at 2.50, 1 Si at 2.86", "height_over_the_clean_slab's_outermost_atom_A": 1.26, "most_displaced_atom_of_the_slab": "Si, by 0.55 Å", "adatom's_Bader_charge_e": 0.77, "adatom's_Hirshfeld_moment_muB": 3.03, "cell's_moment_muB": 3.0, "highest_filled_and_lowest_empty_level_at_the_sampled_k_points_from_the_vacuum_eV": {"r²SCAN+rVV10": [-4.55, -4.09], "HSE06+D3(BJ)": [-4.59, -3.76]}, "adatom's_rough_share_of_the_motion_along_the_path": 0.83, "atoms_around_the_adatom_A": "V 0.00 0.00 0.00; Si 1.16 1.43 -1.59; Si -1.65 -1.17 -1.46; Si 0.10 -0.29 -2.84; Si -0.61 3.04 -1.55; Si -3.39 0.43 -1.67"}, "other site 1": {"energy_over_the_lowest_site_eV": 0.085, "nearest_neighbours_A": "2 Si at 2.32, 2 Si at 2.36, 2 Si at 2.37, 1 Si at 2.75", "height_over_the_clean_slab's_outermost_atom_A": -0.23, "most_displaced_atom_of_the_slab": "Si, by 0.84 Å", "adatom's_Bader_charge_e": 0.82, "adatom's_Hirshfeld_moment_muB": 0.88, "cell's_moment_muB": 1.0, "highest_filled_and_lowest_empty_level_at_the_sampled_k_points_from_the_vacuum_eV": {"r²SCAN+rVV10": [-4.9, -4.6]}, "atoms_around_the_adatom_A": "V 0.00 0.00 0.00; Si 2.26 0.54 -0.04; Si -2.26 -0.55 -0.04; Si 0.37 2.33 0.04; Si -0.37 -2.33 0.04; Si 1.37 -1.35 -1.39; Si -1.37 1.35 -1.39; Si 0.00 0.00 -2.75"}, "rearranged structure": {"energy_over_the_lowest_site_eV": -0.548, "place": "beneath the surface", "nearest_neighbours_A": "1 Si at 2.37, 1 Si at 2.39, 1 Si at 2.42, 1 Si at 2.53, 1 Si at 2.54, 2 Si at 2.58, 1 Si at 2.63, 1 Si at 2.68", "height_over_the_clean_slab's_outermost_atom_A": -1.92, "most_displaced_atom_of_the_slab": "Si, by 1.04 Å, with its neighbours 1 Si at 2.41, 1 Si at 2.43, 1 V at 2.54 Å", "adatom's_Hirshfeld_moment_muB": 1.59, "cell's_moment_muB": 2.0, "atoms_around_the_adatom_A": "V 0.00 0.00 0.00; Si 1.47 1.51 -1.09; Si 0.02 0.01 -2.39; Si -1.65 -1.63 -0.68; Si 1.00 -0.76 2.20; Si -0.83 1.06 2.16; Si -2.49 0.24 0.62; Si 0.23 -2.48 0.65; Si 2.58 0.03 0.51; Si 0.08 2.63 0.53; Si -1.81 -3.42 1.20; Si -3.40 -1.78 1.35; Si -1.33 1.42 -3.65; Si 1.43 -1.34 -3.65; Si 3.40 2.11 1.13"}}, "clean_surface": {"band_edges_on_a_Γ_centred_2x2_mesh_from_the_vacuum_eV": {"r²SCAN+rVV10": [-5.36, -4.98], "HSE06+D3(BJ)": [-5.52, -4.79]}, "the_same_at_the_k_points_of_the_adatom's_runs,_which_can_miss_the_edges": {"r²SCAN+rVV10": [-5.35, -4.9], "HSE06+D3(BJ)": [-5.51, -4.7]}}, "free_atom": {"moment_muB": {"r²SCAN+rVV10": 5.0, "rev-vdW-DF2": 5.0, "PBEsol": 5.0, "HSE06+D3(BJ)": 5.0}, "has_fractional_occupations_in": ["rev-vdW-DF2", "PBEsol"], "note": "Each is that method's lowest state, while the real atom has 3 unpaired electrons (by ASE's table)."}, "notes_on_the_results": {"doubts": ["r²SCAN+rVV10 converged on a lower saddle than the one given, which the search's last paths don't include, so it may have missed a lower route.", "The search met a structure in which the atom has gone beneath the surface, or displaced or reacted with its atoms, and which is 0.55 eV lower in r²SCAN+rVV10. So any barriers are those of a metastable adatom, and the barrier to that structure, which wasn't calculated, may be lower.", "At the lowest site the atom lies within the top layers, with six or more of their atoms around it, so it is no ordinary adatom.", "At the other site 1 an atom far from the adatom has moved by 0.8 Å, so its energy probably depends on the cell's size.", "In r²SCAN+rVV10 the rearranged structure has partly filled or nearly touching levels, so the energy and moment there may depend on the cell and the k-mesh, and no polaron was sought.", "For the lowest site, saddle of the hop and clean slab, the program warned in HSE06+D3(BJ) that D3's coefficients switch near this geometry, which affects the adsorption energy.", "In r²SCAN+rVV10, rev-vdW-DF2, PBEsol and HSE06+D3(BJ) the spin differs between a site and its saddle. The barrier assumes that it changes freely, and a crossing of the two states elsewhere on the path could lie higher.", "The methods give the adatom unlike spins at its lowest site, with 1.6 μB in r²SCAN+rVV10, 0.0 μB in rev-vdW-DF2, 0.0 μB in PBEsol and 1.9 μB in HSE06+D3(BJ)."]}, "run_times": ["r²SCAN+rVV10 relaxation of a clean slab (72 atoms): 61 s on 16 vCPUs (AMD EPYC).", "search for sites and paths on the learned potential PET-OMat-S v1.0.0 (73 atoms): 202 s on 8 vCPUs (Intel Xeon).", "r²SCAN+rVV10 single points that steer the search in the DFT code, 41 runs (73 atoms): 13 to 38 s each on one H100.", "search for sites and paths on the learned potential PET-OMat-S v1.0.0, corrected to the DFT points so far, 2 runs (73 atoms): 561 to 1,796 s each on 8 vCPUs (AMD EPYC).", "r²SCAN+rVV10 points that settle a minimum, and its search for lower states, in the DFT code, 4 runs (73 atoms): 26 to 46 s each on one H100.", "r²SCAN+rVV10 points that settle a saddle, and its search for lower states, in the DFT code, 20 runs (73 atoms): 37 to 292 s each on one H100.", "search for sites and paths on the learned potential PET-OMat-S v1.0.0, corrected to the DFT points so far, 12 runs (73 atoms): 668 to 1,835 s each on 16 vCPUs (AMD EPYC, Intel Xeon).", "r²SCAN+rVV10 single point of a clean slab, with the search for lower states, in the DFT code (72 atoms): 67 s on 16 vCPUs (AMD EPYC).", "r²SCAN+rVV10 states of a free atom in the DFT code (1 atoms): 96 s on 8 vCPUs (AMD EPYC).", "r²SCAN+rVV10 single point of a clean slab, for its band edges, in the DFT code (72 atoms): 7 s on one H100.", "r²SCAN+rVV10 single points for the adatom's vibrations in the DFT code, 2 runs (73 atoms): 18 to 34 s each on one H100.", "rev-vdW-DF2 relaxation of a clean slab, 2 runs (72 atoms): 26 to 85 s each on 16 vCPUs (AMD EPYC).", "rev-vdW-DF2 single point of a clean slab, with the search for lower states, in the DFT code (72 atoms): 47 s on 16 vCPUs (AMD EPYC).", "rev-vdW-DF2 states of a free atom in the DFT code (1 atoms): 82 s on 8 vCPUs (AMD EPYC).", "rev-vdW-DF2 points that settle a minimum, and its search for lower states, in the DFT code, 3 runs (73 atoms): 37 to 45 s each on one H100.", "rev-vdW-DF2 points that settle a saddle, and its search for lower states, in the DFT code (73 atoms): 127 s on one H100.", "PBEsol relaxation of a clean slab, 2 runs (72 atoms): 13 to 61 s each on 16 vCPUs (AMD EPYC).", "PBEsol single point of a clean slab, with the search for lower states, in the DFT code (72 atoms): 36 s on 16 vCPUs (AMD EPYC).", "PBEsol states of a free atom in the DFT code (1 atoms): 27 s on 8 vCPUs (AMD EPYC).", "PBEsol points that settle a minimum, and its search for lower states, in the DFT code, 3 runs (73 atoms): 31 to 45 s each on one H100.", "PBEsol points that settle a saddle, and its search for lower states, in the DFT code (73 atoms): 108 s on one H100.", "HSE06+D3(BJ) single point of a clean slab, with the search for lower states, in the DFT code (72 atoms): 26 s on one H100.", "HSE06+D3(BJ) states of a free atom in the DFT code (1 atoms): 191 s on 8 vCPUs (Intel Xeon).", "HSE06+D3(BJ) single point of a clean slab, for its band edges, in the DFT code (72 atoms): 10 s on one H100.", "HSE06+D3(BJ) single points, with the search for lower states, in the DFT code (73 atoms): 78 s on one H100."]}